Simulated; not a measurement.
{"formula": "C14H12O5", "space_group": "P-1", "property": "spin–orbit splittings at the band edges", "method": {"name": "r²SCAN with spin–orbit coupling", "program": "dft", "known_error": "In our tests on 11 semiconductors with no atom heavier than tellurium, r²SCAN's split-off energies were typically 5% under the measured ones (in Carrier and Wei, arXiv:cond-mat/0403409), while its gaps are usually too narrow, and its spin splittings have had only one test against measurement (Sakano et al., arXiv:1205.3005)."}, "notes": ["The bands, and so the gap, were made self-consistent with spin–orbit coupling, with no atom moved.", "The crystal has an inversion, which with time reversal keeps every level twofold, so no band's spins are split.", "Coordinates of k are in the reciprocal axes of the conventional cell.", "The remaining notes are on the crystal's structure and ground state.", "In a crystal of molecules, the gap in r²SCAN+rVV10 was typically 35 to 45% narrower than by G₀W₀ in our tests."], "structure": {"cell": {"a": 8.105, "b": 8.142, "c": 9.18, "alpha": 88.22, "beta": 97.92, "gamma": 110.49}, "sites": [["C", "2i", 0.0205, 0.1816, 0.1738], ["C", "2i", 0.0262, 0.818, 0.6744], ["C", "2i", 0.0328, 0.3056, 0.5758], ["C", "2i", 0.0786, 0.3065, 0.4339], ["C", "2i", 0.1002, 0.4441, 0.83], ["C", "2i", 0.1236, 0.8247, 0.3914], ["C", "2i", 0.1473, 0.4403, 0.6794], ["C", "2i", 0.1795, 0.9447, 0.6347], ["C", "2i", 0.2104, 0.2141, 0.155], ["C", "2i", 0.2298, 0.9491, 0.4956], ["C", "2i", 0.2946, 0.562, 0.6365], ["C", "2i", 0.3386, 0.5643, 0.4905], ["C", "2i", 0.4421, 0.0903, 0.7918], ["C", "2i", 0.471, 0.7553, 0.1065], ["H", "2i", 0.0302, 0.5423, 0.1752], ["H", "2i", 0.0887, 0.3209, 0.8858], ["H", "2i", 0.1628, 0.8292, 0.2827], ["H", "2i", 0.2107, 0.1282, 0.0664], ["H", "2i", 0.1976, 0.5536, 0.8949], ["H", "2i", 0.2885, 0.1926, 0.255], ["H", "2i", 0.2721, 0.3506, 0.1238], ["H", "2i", 0.3501, 0.0511, 0.4713], ["H", "2i", 0.3289, 0.7074, 0.1126], ["H", "2i", 0.3823, 0.6688, 0.7087], ["H", "2i", 0.5271, 0.6529, 0.1334], ["H", "2i", 0.5094, 0.2, 1.0056], ["O", "2i", 0.0959, 0.849, 0.9316], ["O", "2i", 0.2233, 0.4338, 0.393], ["O", "2i", 0.2749, 0.08, 0.7339], ["O", "2i", 0.4643, 0.6697, 0.4412], ["O", "2i", 0.4946, 0.0177, 0.2337]], "relaxed_in": "r²SCAN+rVV10", "starting_structure": "a measured one from the Crystallography Open Database"}, "values": {"r²SCAN_gap_without_the_coupling_eV": 2.81, "r²SCAN_gap_with_the_coupling_eV": 2.81, "valence_top_at": "zone-boundary point k = (0, 0, 0.5)", "conduction_bottom_at": "near k = (0.38, −0.04, 0.04)", "valence_spin_splitting_meV": 0, "valence_spin_splitting_coefficient_α_eV_Å": 0, "conduction_spin_splitting_meV": 0, "conduction_spin_splitting_coefficient_α_eV_Å": 0}, "ground_state": {"method": "r²SCAN+rVV10", "program": "dft", "energy_above_hull_meV_per_atom": 216, "magnetic_order": "none"}, "notes_on_the_results": {"notes": ["Without the coupling, neither edge is a threefold level that lies clear of the other bands, so no split-off energy is given.", "The remaining notes are on the crystal's structure and ground state.", "Its volume ends 9% smaller than in the measured structure from which it began. The calculation leaves out thermal and zero-point expansion."]}, "run_times": {"this_property": ["r²SCAN single point, 2 runs (62 atoms): 12 s (3×3×3 k-mesh) and 13 s (72 k-points) on 16 vCPUs.", "r²SCAN single point with band energies, 2 runs (62 atoms, 3×3×3 k-mesh): 11 s (bands at 36 k-points) and 39 s (bands at 107 k-points) on 16 vCPUs.", "r²SCAN+SOC single point with band energies (62 atoms, 3×3×3 k-mesh, with a search for the band edges over many further k-points): 35 s on 16 vCPUs (Intel Xeon).", "Together these used 29 vCPU-minutes."]}}